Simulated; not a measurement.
{"formula": "LiV3I8", "space_group": "R-3m", "property": "relaxed structure and formation energy", "method": {"name": "r²SCAN+U+rVV10 (U = 1 eV on V)", "program": "our DFT code", "known_error": "On oxides and halides with a U in our tests, it missed measured formation enthalpies by 0.03 eV per atom and volumes by 2% on average. Its competing phases and elements may have used any of our builds. Put on one zero, their energies agreed within 0.13 meV per atom in nine of ten, but about one magnetic run in fifty ended in another state."}, "notes": ["A learned potential took the relaxation's first steps, and DFT finished it. No distortion of lower symmetry was looked for, except any that an order of spins or orbitals brings, so the crystal may be unstable against one.", "The values with spin–orbit coupling rest on a further run, with no atom moved and the spins started along c. All the others leave it out. In our tests on six compounds, our DFT code and VASP differed by 0.01 eV per atom on average in the coupling's effect on the formation energy.", "The hull is built from a list of measured and predicted phases of these elements, in the same method. Most of those were relaxed by a learned potential and then loosely by DFT, which in a few left the potential's cell as it was.", "The energies of the metals with a U, and of O₂, F₂ and Cl₂, each have a shift that is fitted to measured formation enthalpies.", "The states at the Fermi level are averaged over about 0.1 eV.", "A label such as I1 counts that element's sites, in the structure's order.", "The formation energy is relative to bcc Li, V's fitted energy and solid I₂.", "Our list of phases has no other structure of this formula, so none was compared.", "r²SCAN+U+rVV10 can choose the wrong magnetic order, or give one to a crystal that really has none."], "caution": "Some of these results are doubtful; see the notes after them.", "values": {"formation_energy_eV_per_atom": -0.806, "energy_above_hull_meV_per_atom": 4, "band_gap_eV": 0.0, "states_at_fermi_level_per_eV_per_atom": 0.49, "unenhanced_sommerfeld_coefficient_mJ_per_K2_per_mol_of_atoms": 1.15, "density_g_per_cm3": 5.06, "volume_Å3_per_atom": 32.14, "magnetic_order": "ferromagnetic", "kind_of_order_is_decided_in_this_method": true, "net_moment_μB_per_formula_unit": 8.0, "formation_energy_with_spin_orbit_eV_per_atom": -0.79, "band_gap_with_spin_orbit_eV": 0.0, "states_at_fermi_level_with_spin_orbit_per_eV_per_atom": 0.46, "dimensions_of_bonding": 2, "is_polar": false, "nearest_neighbours_Å": {"V–I": 2.82, "Li–I": 2.9}, "neighbours": {"Li": "6 I at 2.90 Å [LiI₆ octahedron]", "V": "6 I (4 at 2.82 and 2 at 2.86 Å) [VI₆ octahedron]", "I1": "3 V at 2.86 Å", "I2": "2 V at 2.82 Å and 1 Li at 2.90 Å"}, "lowest_mixture_of_other_formulas": [{"formula": "LiV2I6", "space_group": "P-31m", "share_of_atoms": 0.75, "formation_energy_eV_per_atom": -0.822, "structure_is_by_analogy": true}, {"formula": "VI2", "space_group": "P-3m1", "share_of_atoms": 0.25, "formation_energy_eV_per_atom": -0.774, "structure_is_from": "the Materials Project"}], "energy_above_that_mixture_meV_per_atom": 4}, "structure": {"cell": {"a": 8.156, "c": 20.089}, "sites": [["Li", "3a", 0, 0, 0], ["V", "9e", 0.5, 0, 0], ["I", "6c", 0, 0, 0.2526], ["I", "18h", 0.162, 0.838, 0.5869]], "relaxed_in": "r²SCAN+U+rVV10 (U = 1 eV on V)", "before_relaxation": {"source": "a guess, made by putting other elements into another crystal's structure, and relaxing or resizing it with learned potentials", "space_group": "R-3m", "cell": {"a": 8.188, "c": 22.434}, "sites": [["Li", "3a", 0, 0, 0], ["V", "9e", 0.5, 0, 0], ["I", "6c", 0, 0, 0.2617], ["I", "18h", 0.1623, 0.8377, 0.5947]]}}, "notes_on_the_results": {"notes": ["Through its 6 I, Li shares edges with 6 V. Through its 6 I, V shares edges with 2 Li and 4 V.", "The strongest bonds, judged by their lengths, form layers, and the shortest contact between those is I–I at 4.17 Å.", "Occupations of the d shells' natural orbitals, out of 1 for each spin, with U = 1 eV on V: V, majority 0.99 × 2, 0.77, 0.27, 0.22 and minority 0.17, 0.16, 0.04, 0.03 × 2.", "The electrons with a U may settle in several states, and this is the lowest that a search found in this cell.", "Its Fermi level lies about 0.2 eV below a gap of about 1.9 eV, with 1 hole between them for every 12 atoms.", "The crystal comes out as a metal with its U, which suits insulators: a U favours moments, and an order of charges or orbitals that would open a gap can be missed."]}, "run_times": {"relaxation_and_ground_state": ["The learned potential PET-OMat, first guess at the structure, which DFT may not use (12 atoms): 10 s on 4 vCPUs (AMD EPYC).", "Our DFT code, r²SCAN+U+rVV10 single point, 7 runs (12 atoms): from 10 s (16 k-points, spin-polarised, light settings) to 23 s (4×4×4 k-mesh, spin-polarised, light settings) on 4 vCPUs (Intel Xeon), summing to 1.9 min.", "Our DFT code, r²SCAN+U+rVV10 single point, 10 runs (spin-polarised, light settings): from 6 s (24 atoms, 32 k-points) to 89 s (48 atoms, 16 k-points) on 16 vCPUs, summing to 4.3 min.", "Our DFT code, r²SCAN+U+rVV10 search for the lowest filling of the orbitals, 2 runs (12 atoms, 9 k-points, spin-polarised, light settings): 32 s to 1.9 min each on 4 vCPUs (Intel Xeon).", "Our DFT code, r²SCAN+U+rVV10 relaxation, 7 runs (spin-polarised): from 16 s (12 atoms, 98 k-points, 7 steps) to 10 min (48 atoms, 36 k-points, 5 steps) on 16 vCPUs, summing to 15 min.", "Our DFT code, r²SCAN+U+rVV10 single point with band energies, 2 runs (12 atoms, 400 k-points, spin-polarised): 14 s (bands at 3 k-points) and 21 s (bands at 65 k-points) on 16 vCPUs (AMD EPYC).", "Our DFT code, r²SCAN+U+rVV10 single point with density of states (12 atoms, 4×4×4 k-mesh, 8×8×8 k-mesh for the density of states, spin-polarised): 22 s on 16 vCPUs (Intel Xeon).", "Our DFT code, r²SCAN+U+rVV10+SOC single point with density of states (12 atoms, 4×4×4 k-mesh, 8×8×8 k-mesh for the density of states): 54 s on 16 vCPUs (Intel Xeon).", "Together these used 6.0 vCPU-hours."]}}